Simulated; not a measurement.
{"formula": "FeIn2SbO7", "space_group": "Imma", "property": "Mössbauer parameters", "of": {"nucleus": "121Sb"}, "method": {"name": "r²SCAN", "program": "dft", "known_error": "In our tests its isomer shifts missed 16 measured ones by 0.5 mm/s on average, and its quadrupole couplings missed 83 measured ones of various elements, three of them Sb's, by 10% in the median."}, "notes": ["The parameters are for atoms at rest. Velocities are for the γ ray of 37.13 keV. They are calculated without the U, on the structure and in the magnetic order that r²SCAN+U gave. The coupling is eQVzz, for the ground level's tabulated quadrupole moment Q of −543 mb (Stone, IAEA, INDC(NDS)-0833, 2021).", "The hyperfine field rests on the calculated magnetic order, leaves out its orbital and dipolar parts, and isn't given as a value. At Sb in Pd₂MnSb it was 15% too large (Phys. Rev. C 13, OSTI 7362589).", "The isomer shift is against InSb, from the density at the nucleus by a straight line that is fitted to the measured shifts of 16 sites. In our tests that line put InSb itself at +0.47 mm/s, and not at zero. How well it ranks similar crystals hasn't been tested.", "Spin–orbit coupling is left out, which can move the gradients at and beside In and Sb. In our tests it moved some heavy elements' by next to nothing, and Bi's in Bi₂Se₃ by over half.", "The gradients are those of the magnetic state, whose order, uneven filling of the orbitals or slight distortion can give a site a gradient or an asymmetry that the structure's symmetry forbids.", "The remaining notes are on the crystal's structure and ground state.", "In our tests on oxides, the gap in r²SCAN with a U missed measured ones by 0.5 eV on average, and was about as often too wide as too narrow.", "r²SCAN+U can choose the wrong magnetic order, or give one to a crystal that really has none."], "structure": {"cell": {"a": 7.099, "b": 7.174, "c": 10.047}, "sites": [["Fe", "4c", 0.25, 0.25, 0.25], ["In", "4a", 0, 0, 0], ["In", "4d", 0.25, 0.25, 0.75], ["Sb", "4b", 0, 0, 0.5], ["O", "4e", 0, 0.25, 0.1502], ["O", "4e", 0, 0.25, 0.576], ["O", "4e", 0, 0.25, 0.8678], ["O", "16j", 0.2051, 0.0322, 0.372]], "relaxed_in": "r²SCAN+U (U = 2.5 eV on Fe)", "starting_structure": "a calculated one from the Alexandria database"}, "values": {"sites": {"Sb": {"isomer_shift_mm_per_s": 8.31, "quadrupole_coupling_mm_per_s": -4.33, "Vzz_1e21_V_per_m2": 9.87, "asymmetry": 0.35, "Vzz_axis": "at 34° to its shortest bond (to O)", "contact_hyperfine_field_T": null}}}, "ground_state": {"method": "r²SCAN+U", "program": "dft", "energy_above_hull_meV_per_atom": 84, "magnetic_order": "antiferromagnetic"}, "notes_on_the_results": {"notes": ["At Sb the calculation gives a contact hyperfine field of zero.", "By Löwdin's projections, Sb's valence shell holds 0.96 s and 1.78 p electrons, of which the p orbital along the axis of Vzz holds 0.59 electrons, and the two across it 0.59 each on average. These counts move charge from anions to cations, so they compare only between sites with like neighbours, and to about 0.03 electron. In our tests an imbalance of under 0.2 electron followed the gradient poorly. In a few test crystals an s electron was worth about −19 mm/s of shift, and a p electron +1."]}, "run_times": {"this_property": ["r²SCAN single point, 2 runs (22 atoms, spin-polarised): 9 s (48 k-points) and 18 s (144 k-points) on 16 vCPUs (AMD EPYC).", "r²SCAN single point with electric field gradients (22 atoms, 144 k-points, spin-polarised): 27 s on 16 vCPUs (AMD EPYC).", "r²SCAN single point (22 atoms, 144 k-points, spin-polarised): 35 s on 16 vCPUs (AMD EPYC).", "Together these used 24 vCPU-minutes."]}}